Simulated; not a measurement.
{"formula": "MgCrO4·5H2O", "space_group": "P-1", "property": "dielectric response", "method": {"name": "r²SCAN perturbation theory for the field, and r²SCAN+rVV10 finite displacements for the vibrations, at 0 K", "program": "dft", "known_error": "In our tests against measurements, in r²SCAN, electronic permittivities under 5, in transition metals' compounds, were typically 10% off (4 crystals), and static ones under 20 were 4% off (85, mostly measured at room temperature), but no tested crystal was molecular or hydrogen-bonded."}, "notes": ["Harmonic stretches of bonds to H lie several per cent above the real ones.", "Any group that turns in the real crystal, and would add to the static permittivity, is held here in one orientation.", "The indices and the reflectance, at normal incidence, hold well below the gap and above the vibrations, and the polarisability is by Clausius and Mossotti's relation. A single permittivity is a mean over directions, and the single index and the reflectance follow from the mean electronic permittivity. The principal indices are listed lowest first, and the birefringence is their spread.", "Tensors have x along a and y in the plane of a and b, and a Born tensor is that of the atom at its site's listed position, with a row for each direction of the field. An element's sites are numbered in the structure's order.", "The listed frequencies are harmonic, at Γ and transverse, with each degenerate set given once. Stability away from Γ wasn't calculated.", "The remaining notes are on the crystal's structure and ground state.", "In a chromate or an alkali metal's vanadate, the gap in r²SCAN+rVV10 can be too wide, as four were by 15 to 23% in our tests."], "structure": {"cell": {"a": 6.11, "b": 6.273, "c": 10.49, "alpha": 76.34, "beta": 82.02, "gamma": 71}, "sites": [["Mg", "1a", 0, 0, 0], ["Mg", "1g", 0, 0.5, 0.5], ["Cr", "2i", 0.3567, 0.0278, 0.7102], ["O", "2i", 0.0316, 0.2309, 0.4176], ["O", "2i", 0.1507, 0.1919, 0.0713], ["O", "2i", 0.1753, 0.7021, 0.1235], ["O", "2i", 0.1756, 0.2865, 0.6643], ["O", "2i", 0.2775, 0.9189, 0.8611], ["O", "2i", 0.3034, 0.5393, 0.4042], ["O", "2i", 0.3461, 0.4524, 0.8669], ["O", "2i", 0.3572, 0.8589, 0.614], ["O", "2i", 0.3804, 0.9514, 0.2934], ["H", "2i", 0.1038, 0.8147, 0.5907], ["H", "2i", 0.1072, 0.6607, 0.2113], ["H", "2i", 0.1669, 0.1252, 0.3793], ["H", "2i", 0.2251, 0.2948, 0.0091], ["H", "2i", 0.2503, 0.1125, 0.1441], ["H", "2i", 0.2698, 0.4432, 0.7939], ["H", "2i", 0.3434, 0.6552, 0.1312], ["H", "2i", 0.2945, 0.6155, 0.8715], ["H", "2i", 0.3441, 0.682, 0.3698], ["H", "2i", 0.4413, 0.4075, 0.3962]], "relaxed_in": "r²SCAN+rVV10", "starting_structure": "a measured one from the Crystallography Open Database"}, "values": {"static_permittivity": 5.82, "electronic_permittivity": 2.57, "ionic_permittivity": 3.25, "refractive_index": 1.6, "principal_refractive_indices": [1.582, 1.61, 1.618], "birefringence": 0.036, "reflectance_below_the_gap": 0.054, "electronic_polarisability_Å3_per_formula_unit": 15.1, "static_permittivity_tensor": [[5.32, -0.07, 0.17], [-0.07, 6.06, -0.43], [0.17, -0.43, 6.09]], "electronic_permittivity_tensor": [[2.61, 0, -0.02], [0, 2.59, 0.01], [-0.02, 0.01, 2.51]], "born_charges_e": [{"site": "Mg1", "mean": 2.26, "tensor": [[2.3, -0.07, -0.12], [0.08, 1.79, 0.03], [-0.66, 0.38, 2.69]]}, {"site": "Mg2", "mean": 2.34, "tensor": [[2.25, -0.22, 0.21], [-0.39, 2.47, -0.72], [0.08, -0.08, 2.3]]}, {"site": "Cr", "mean": 2.87, "tensor": [[3.0, 0.11, -0.04], [0, 2.86, 0.07], [-0.12, 0.13, 2.75]]}, {"site": "O1", "mean": -1.23, "tensor": [[-1.58, 0.28, 0.13], [-0.05, -1.14, -0.06], [-0.14, -0.11, -0.98]]}, {"site": "O2", "mean": -1.11, "tensor": [[-1.0, -0.05, -0.18], [-0.11, -0.95, 0.1], [0.06, 0.13, -1.37]]}, {"site": "O3", "mean": -1.07, "tensor": [[-1.3, 0.14, 0.06], [0.25, -0.94, -0.04], [0.13, 0.03, -0.97]]}, {"site": "O4", "mean": -1.37, "tensor": [[-1.03, 0.73, -0.27], [0.77, -2.2, 0.53], [-0.22, 0.37, -0.9]]}, {"site": "O5", "mean": -1.32, "tensor": [[-0.83, -0.13, 0.71], [-0.16, -0.83, 0.34], [0.79, 0.31, -2.3]]}, {"site": "O6", "mean": -1.22, "tensor": [[-1.06, -0.22, 0.15], [0.11, -1.59, 0.19], [0.11, 0, -1.02]]}, {"site": "O7", "mean": -1.02, "tensor": [[-0.99, -0.15, 0.12], [-0.16, -1.18, -0.04], [0.16, 0.14, -0.89]]}, {"site": "O8", "mean": -1.32, "tensor": [[-0.97, -0.49, -0.38], [-0.45, -1.86, -0.89], [-0.38, -0.94, -1.14]]}, {"site": "O9", "mean": -1.47, "tensor": [[-2.81, -0.05, 0.12], [-0.11, -0.82, 0.04], [0.09, 0.07, -0.78]]}, {"site": "H1", "mean": 0.69, "tensor": [[1.26, 0.19, 0.1], [0.45, 0.42, 0], [0.34, 0.01, 0.41]]}, {"site": "H2", "mean": 0.54, "tensor": [[0.67, -0.1, -0.2], [-0.21, 0.45, 0.16], [-0.14, 0.06, 0.5]]}, {"site": "H3", "mean": 0.64, "tensor": [[0.82, -0.66, -0.44], [-0.32, 0.55, 0.22], [-0.2, 0.17, 0.53]]}, {"site": "H4", "mean": 0.6, "tensor": [[0.38, 0.13, -0.26], [0.14, 0.53, -0.22], [-0.26, -0.24, 0.89]]}, {"site": "H5", "mean": 0.56, "tensor": [[0.53, -0.24, 0.55], [-0.09, 0.38, -0.12], [0.29, -0.18, 0.77]]}, {"site": "H6", "mean": 0.46, "tensor": [[0.38, 0.13, 0.05], [0.26, 0.6, 0.25], [0.05, 0.17, 0.39]]}, {"site": "H7", "mean": 0.61, "tensor": [[0.98, -0.16, 0.05], [-0.27, 0.48, -0.01], [0.04, -0.02, 0.37]]}, {"site": "H8", "mean": 0.57, "tensor": [[0.4, 0.2, -0.06], [0.15, 0.97, -0.01], [-0.15, -0.3, 0.34]]}, {"site": "H9", "mean": 0.65, "tensor": [[0.58, 0.61, -0.26], [0.32, 0.88, -0.23], [-0.06, -0.2, 0.49]]}, {"site": "H10", "mean": 0.65, "tensor": [[0.29, -0.12, 0], [-0.36, 1.27, 0.05], [-0.1, 0.25, 0.4]]}], "infrared_active_frequencies_cm-1": [71, 103, 109, 122, 125, 144, 162, 171, 173, 177, 196, 201, 209, 221, 237, 238, 251, 265, 273, 310, 360, 384, 390, 392, 415, 447, 461, 464, 469, 493, 499, 522, 527, 540, 589, 613, 650, 669, 677, 691, 740, 753, 821, 855, 903, 932, 938, 944, 1622, 1632, 1638, 1653, 1673, 3379, 3396, 3404, 3412, 3429, 3439, 3502, 3528, 3644, 3660], "permittivity_that_each_adds": [0.01, 0.13, 0.21, 0.13, 0.02, 0.13, 0.13, 0.11, 0.01, 0.1, 0.19, 0.02, 0.08, 0.13, 0.04, 0.09, 0.08, 0.02, 0.22, 0.08, 0.01, 0.01, 0.0, 0.01, 0.03, 0.05, 0.05, 0.04, 0.03, 0.11, 0.01, 0.08, 0.1, 0.02, 0.16, 0.02, 0.05, 0.03, 0.05, 0.02, 0.02, 0.04, 0.05, 0.04, 0.06, 0.03, 0.05, 0.05, 0.01, 0.0, 0.0, 0.0, 0.0, 0.01, 0.02, 0.01, 0.01, 0.01, 0.02, 0.01, 0.01, 0.0, 0.0], "other_optical_frequencies_cm-1": [63, 91, 95, 107, 121, 134, 145, 152, 164, 169, 177, 192, 210, 221, 238, 258, 269, 323, 341, 353, 369, 373, 392, 393, 408, 416, 446, 487, 528, 564, 591, 613, 642, 652, 663, 692, 720, 744, 781, 820, 838, 904, 929, 938, 975, 1631, 1632, 1641, 1650, 1668, 3378, 3393, 3399, 3420, 3426, 3434, 3494, 3530, 3643, 3666], "highest_polar_longitudinal_frequency_cm-1": 3672}, "ground_state": {"method": "r²SCAN+rVV10", "program": "dft", "energy_above_hull_meV_per_atom": 0, "magnetic_order": "none"}, "notes_on_the_results": {"notes": ["Of the 3.25 that the ions add to the mean permittivity, 0.22 comes from the vibration at 273 cm⁻¹ (kinetic energy 60% Mg and 30% O). The lowest vibration that adds 0.1 or more is at 103 cm⁻¹ (81% O and 10% Mg), and adds 0.13. The polar vibrations' mean frequency, weighted by what each adds and taken over inverse squares, is 202 cm⁻¹.", "The lowest optical vibration's kinetic energy is 77% O and 18% Cr, and the highest one's 94% H.", "The structure's symmetry forbids piezoelectricity."]}, "run_times": {"this_property": ["r²SCAN+rVV10 finite-difference Γ-point phonons with their ground state (42 atoms, 32 k-points): 18 min on 16 vCPUs (Intel Xeon).", "r²SCAN DFPT permittivity and Born charges with their ground state (42 atoms, 32 k-points, further k-points of its own for the field's response): 23 s on 16 vCPUs (Intel Xeon).", "Together these used 4.9 vCPU-hours."]}}